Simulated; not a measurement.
{"formula": "BaPt2Ga2", "space_group": "P2_1/c", "property": "vacancy", "of": {"defect": "Pt vacancy", "site": ["Pt", "4e", 0.3727, 0.5981, 0.8936], "charge": 0}, "method": {"name": "r²SCAN supercell, relaxed in a fixed cell", "program": "dft", "known_error": "In 25 pure metals the vacancy's energy was 0.3 eV from the measured one on average and up to 1.1 eV off; no alloy or metallic compound was checked, and of magnetic compounds only two oxides, whose O vacancies were 0.3 and 0.9 eV too high."}, "notes": ["It is in a supercell of 60 atoms that repeats every 10.5 Å.", "In the compound the chemical potential of Pt is at most its element's, and wherever it is lower, the vacancy costs less by as much.", "An element's sites are numbered in the order in which the structure lists them.", "The values leave out spin–orbit coupling."], "caution": "The crystal's structure or ground state is in some doubt; see the notes after the results.", "structure": {"cell": {"a": 8.483, "b": 6.612, "c": 8.208, "beta": 95.76}, "sites": [["Ba", "4e", 0.2333, 0.1097, 0.0007], ["Pt", "4e", 0.145, 0.6711, 0.1747], ["Pt", "4e", 0.3727, 0.5981, 0.8936], ["Ga", "4e", 0.074, 0.5755, 0.8741], ["Ga", "4e", 0.4414, 0.6536, 0.1914]], "relaxed_in": "r²SCAN", "starting_structure": "a calculated one from the Materials Project"}, "values": {"formation_energy_with_its_atom_put_in_its_element_eV": 2.14, "the_same_with_no_atom_moved_eV": 2.49, "element_as": "fcc Pt (space group Fm-3m)", "change_of_net_moment_muB": 0.0}, "ground_state": {"method": "r²SCAN", "program": "dft", "energy_above_hull_meV_per_atom": 0, "magnetic_order": "none"}, "notes_on_the_results": {"notes": ["Of the sites that DFT relaxed, the cheapest is Pt2.", "Relaxing moves the nearest atoms: 4 Ga by between 0.29 Å inwards and 0.01 Å outwards. The distances that shorten by 0.4 Å or more, to under 3.6 Å, are 1 Ga–Ga from 3.56 to 2.74 Å and 1 Ga–Ga from 3.95 to 3.52 Å.", "A learned potential (PET-OMat) gave DFT its first guesses, and found no other low minimum by pushing the atoms around this vacancy. From the undistorted crystal, DFT reached the same energy. Also relaxed: Pt1, 0.03 eV higher (its largest move is Ga's 0.16 Å).", "The remaining notes are on the crystal's structure and ground state.", "Learned potentials relaxed some other structures of this formula and put them higher, and DFT didn't calculate them, so one may still be lower."]}, "run_times": {"this_property": ["The learned potential PET-OMat, relaxations of a supercell with a vacancy (59 atoms, 2 defect positions): 37 s on 16 vCPUs (Intel Xeon).", "r²SCAN relaxation in a fixed cell, 4 runs (12 k-points): from 63 s (59 atoms, 5 steps) to 93 s (59 atoms, 7 steps) on 16 vCPUs (AMD EPYC), summing to 5.1 min.", "r²SCAN single point, 11 runs: from 39 s (59 atoms, 12 k-points) to 6.1 min (59 atoms, 120 k-points) on 16 vCPUs (AMD EPYC), summing to 22 min.", "r²SCAN single point (20 atoms, 36 k-points): 52 s on 4 vCPUs (AMD EPYC).", "Together these used 7.4 vCPU-hours.", "Its runs, timed or not, include those on the perfect crystal, but not any shared ones behind its element's energy."]}}